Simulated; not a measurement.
{"formula": "LiB3O5", "space_group": "Pna2_1", "property": "relaxed structure and ground state", "method": {"name": "optB88-vdW", "program": "VASP 6.6.1", "in_general": "The crystal is relaxed with density functional theory in VASP, a plane-wave PAW code, using optB88-vdW, a nonlocal van der Waals functional, with spin. DFT starts from a learned potential's guess (PET-MAD or PET-OMat) where that lies near the starting structure, and from the starting structure too where the guess goes far. A few collinear magnetic orders are tried wherever a moment survives, and the relaxation keeps the starting symmetry unless such an order lowers it. All this is at 0 K, for perfectly ordered crystals, without zero-point energy, spin–orbit coupling or a Hubbard U. VASP gives the energies, forces and stresses, and our own optimiser moves the atoms and the cell, with the stress corrected for the finite cutoff."}, "values": {"volume_Å3_per_atom": 8.96, "density_g_per_cm3": 2.46, "formation_energy_eV_per_atom": -2.614, "band_gap_eV": 6.47, "least_direct_gap_eV": 6.47, "magnetic_order": "none"}, "structure": {"cell": {"a": 8.385, "b": 7.372, "c": 5.221}, "sites": [["Li", "4a", 0.0835, 0.0679, 0], ["B", "4a", 0.0092, 0.665, 0.1389], ["B", "4a", 0.1573, 0.749, 0.7606], ["B", "4a", 0.1959, 0.4425, 0.9422], ["O", "4a", 0.0589, 0.7993, 0.9652], ["O", "4a", 0.0855, 0.5031, 0.1432], ["O", "4a", 0.1173, 0.2935, 0.795], ["O", "4a", 0.1584, 0.8742, 0.5655], ["O", "4a", 0.2413, 0.5906, 0.7602]], "relaxed_in": "optB88-vdW", "starting_structure": "a measured one from the Crystallography Open Database", "before_relaxation": {"space_group": "Pna2_1", "cell": {"a": 8.444, "b": 7.378, "c": 5.142}, "sites": [["Li", "4a", 0.0872, 0.0667, 0], ["B", "4a", 0.0097, 0.6643, 0.1448], ["B", "4a", 0.1571, 0.7485, 0.7651], ["B", "4a", 0.1943, 0.4432, 0.9481], ["O", "4a", 0.0581, 0.7978, 0.9694], ["O", "4a", 0.0865, 0.5044, 0.152], ["O", "4a", 0.1161, 0.2954, 0.8008], ["O", "4a", 0.1613, 0.8748, 0.5707], ["O", "4a", 0.2388, 0.5903, 0.7646]]}}, "measured": ["Measured at 293 K: a = 8.444 Å, b = 7.378 Å and c = 5.142 Å (Acta Crystallographica B, 1997; COD 2101954). The relaxed volume is 0.7% larger. In the measured cell, the relaxed fractional coordinates put every atom within 0.05 Å of its measured place."], "notes_on_the_results": {"notes": ["Relaxed LiB₃O₅: space group Pna2_1, 36 atoms in the primitive cell, 8.96 Å³ per atom, 2.46 g/cm³", "Neighbours: Li has 5 O (4 at 2.00 to 2.10 and 1 at 2.75 Å) [1 more O at 2.88 Å]. B1 and B2 have 3 O at 1.35 to 1.41 Å. B3 has 4 O (2 at 1.47, 1 at 1.49 and 1 at 1.50 Å). O1, O3 and O5 have 2 B at 1.36 to 1.50 Å (119 to 120° apart) and 1 Li at 2.00 to 2.01 Å. O2 has 2 B at 1.35 and 1.47 Å (124° apart). O4 has 2 B at 1.37 and 1.47 Å (124° apart) and 2 Li at 2.10 and 2.75 Å. The shortest Li–B distance is 2.73 Å and Li–Li 3.13 Å.", "Formation energy: −2.614 eV per atom, from bcc Li (space group Im-3m), α-rhombohedral B (space group R-3m) and O₂ molecules.", "Magnetism: no moments survive from a start with parallel spins.", "Band gap (optB88-vdW): 6.47 eV, direct, at Γ."]}, "run_times": {"this_calculation": ["The learned potential PET-MAD, first guess at the structure, which DFT may not use (36 atoms): 16 s on 4 vCPUs (Intel Xeon).", "VASP, optB88-vdW single point, 2 runs (36 atoms): 99 s (60 k-points) and 2.0 min (16 k-points, spin-polarised, light settings) on 32 vCPUs.", "The learned potential PET-OMat, finite-difference Hessian to precondition DFT's relaxation (36 atoms): 11 s on 4 vCPUs (AMD EPYC).", "VASP, optB88-vdW relaxation (36 atoms, 16 k-points, 3 steps): 2.8 min on 32 vCPUs (Intel Xeon).", "VASP, optB88-vdW single point with band energies (36 atoms, 45 k-points, bands at 86 k-points): 3.6 min on 32 vCPUs (Intel Xeon).", "Together these used 5.4 vCPU-hours."]}}